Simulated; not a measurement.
{"formula": "CoInCr4Se8", "space_group": "F-43m", "property": "lattice thermal conductivity", "of": {"temperature_K": 300}, "method": {"name": "the phonons' Boltzmann equation with three-phonon, four-phonon and isotope scattering but none by electrons or spins, and wave-like tunnelling between branches, on forces from r²SCAN", "program": "The DFT code, phono3py 4.13 and FourPhonon 1.3, with our own scripts for the force constants", "known_error": "In our test on six metals, against the lattice's part in published calculations that have the electrons' scattering, three came within 15% and three were about 2 to 4 times too high, and four carbides and nitrides that we checked for their high values were 4 to 9 times too high."}, "notes": ["The crystal is taken as perfectly ordered, and any mixing of its elements on one kind of site, as in a solid solution, would usually lower the conductivity, and greatly if their masses differ widely.", "The conductivity is a mean over directions, for the perfect lattice as it is at 0 K, whether or not that survives to this temperature.", "The force constants were fitted to the forces in 56 randomly displaced supercells, without the long-range forces of Born charges, which need a gap.", "The forces are those of the ferrimagnetic state that was calculated, at 0 K. Heat that the spins carry is left out, and so is their scattering of phonons. That scattering would lower the lattice's part, above all where the spins are disordered.", "In r²SCAN the crystal has no gap, or one of under 0.1 eV. Heat that electrons carry, which is most of a good metal's, is left out, and so is their scattering of phonons. In our test, InAs, InSb and black phosphorus, whose calculated gaps are under 0.1 eV, came within 13% of their measured conductivities. Cu, TiC and θ-TaN came within 15% of the lattice's part in published calculations that have that scattering, but W was 4 times as high. Al was about 2 to 3.5 times as high as published even without it. TiN, HfN, TaC and NbC, which were checked for their high values, were 4 to 9 times as high as published lattice parts.", "The strongest bonds set the cubic forces' share, which says little of a loosely held atom.", "The carriers' medians are weighted by the heat that each mode carries, and that of the free path needn't be the product of the other two. These medians follow whichever modes still carry the heat, so more scattering can raise them.", "Branches are counted from the lowest at each wavevector.", "The phonons' mesh has 729 wavevectors, and a listed mode's share of the heat is that of all its equivalent wavevectors together. The modes nearest Γ also stand for the longer waves that the mesh misses, so their shares, and those of the lowest frequencies, depend on the mesh.", "Tunnelling between branches is in the conductivity, and is left out of the shares of the heat and of the medians.", "An element's sites are numbered in the order in which the structure lists them.", "The heat capacity and the diffusivity too are the vibrations' alone.", "The supercells' electrons are smeared by 0.2 eV, which weakens any anomaly that comes from the Fermi surface.", "Wavevectors q are in the reciprocal axes of the conventional cell.", "The remaining notes are on the crystal's structure and ground state.", "Without a U, r²SCAN can turn an insulating sulfide or selenide with moments into a metal, as r²SCAN did GaV₄S₈ in our tests, though most such metals had no gap in HSE06 either.", "r²SCAN can give a metal moments that are too large, or that the real one lacks, and can choose the wrong order."], "caution": "Some of these results are doubtful; see the notes after them.", "structure": {"cell": {"a": 10.653}, "sites": [["Co", "4a", 0, 0, 0], ["In", "4c", 0.25, 0.25, 0.25], ["Cr", "16e", 0.6288, 0.6288, 0.6288], ["Se", "16e", 0.3894, 0.3894, 0.3894], ["Se", "16e", 0.8677, 0.8677, 0.8677]], "relaxed_in": "r²SCAN", "starting_structure": "a calculated one, made by putting other elements into a structure from the Materials Project or the Crystallography Open Database and relaxing it with the learned potential PET-OMat"}, "values": {"conductivity_W_per_m_K": 2.1, "isotopically_pure_conductivity_W_per_m_K": 2.1, "conductivity_in_100_nm_grains_W_per_m_K": 1.5, "frequency_below_which_heat_is_carried_in_100_nm_grains_cm-1": {"50%": 49, "90%": 141}, "percent_of_heat_by_the_lowest_three_branches_in_100_nm_grains": 63, "lattice_thermal_diffusivity_mm2_per_s": 1.2, "isochoric_heat_capacity_MJ_per_m3_K": 1.8, "heat_carriers": {"median_free_path_nm": 32, "median_speed_km_per_s": 2.2, "median_lifetime_ps": 11, "percent_of_heat_capacity_that_carries_half_the_heat": 0.61}, "frequency_below_which_heat_is_carried_cm-1": {"50%": 41, "90%": 127}, "percent_of_heat_by_frequency_cm-1": {"0 to 20": 11, "20 to 40": 37, "40 to 60": 21, "60 to 80": 6, "80 to 100": 8, "100 to 120": 5, "120 to 140": 4, "140 to 160": 2, "over 160": 5}, "percent_of_heat_by_branch": {"1": 16, "2": 24, "3": 33, "4": 1, "5": 3, "6": 1, "7 to 42": 21}, "modes_that_carry_the_most_heat": [{"branch": 3, "at": "q = (1/9, 1/9, 1/9)", "equivalent_wavevectors": 8, "frequency_cm-1": 28, "speed_km_per_s": 4.5, "lifetime_ps": 51, "percent_of_heat": 14.9}, {"branch": 3, "at": "q = (1/3, 1/9, 1/9)", "equivalent_wavevectors": 24, "frequency_cm-1": 49, "speed_km_per_s": 4.0, "lifetime_ps": 9.4, "percent_of_heat": 4.6}, {"branch": 3, "at": "q = (2/9, 0, 0)", "equivalent_wavevectors": 6, "frequency_cm-1": 29, "speed_km_per_s": 4.1, "lifetime_ps": 23, "percent_of_heat": 3.9}, {"branch": 2, "at": "q = (2/9, 2/9, 0)", "equivalent_wavevectors": 12, "frequency_cm-1": 25, "speed_km_per_s": 2.5, "lifetime_ps": 34, "percent_of_heat": 3.6}, {"branch": 3, "at": "q = (2/9, 2/9, 0)", "equivalent_wavevectors": 12, "frequency_cm-1": 43, "speed_km_per_s": 4.1, "lifetime_ps": 12, "percent_of_heat": 3.4}, {"branch": 2, "at": "q = (1/3, 1/9, 1/9)", "equivalent_wavevectors": 24, "frequency_cm-1": 27, "speed_km_per_s": 2.2, "lifetime_ps": 20, "percent_of_heat": 2.9}, {"branch": 2, "at": "q = (2/9, 0, 0)", "equivalent_wavevectors": 6, "frequency_cm-1": 18, "speed_km_per_s": 2.5, "lifetime_ps": 46, "percent_of_heat": 2.8}, {"branch": 1, "at": "q = (2/9, 0, 0)", "equivalent_wavevectors": 6, "frequency_cm-1": 18, "speed_km_per_s": 2.5, "lifetime_ps": 46, "percent_of_heat": 2.8}], "heat_capacity_weighted_anharmonic_linewidth_percent_of_frequency": 1.7, "cubic_forces_at_classical_thermal_displacements_percent_of_harmonic": 19, "four_phonon_percent_of_heat_carrying_phonons_scattering": 9, "tunnelling_percent_of_conductivity": 10}, "ground_state": {"method": "r²SCAN", "program": "dft", "energy_above_hull_meV_per_atom": 6, "magnetic_order": "ferrimagnetic"}, "notes_on_the_results": {"notes": ["The conductivity would be 9% higher without four-phonon scattering, and unchanged in the relaxation-time approximation.", "Our own correction for the longest sound waves, which phono3py's mesh samples poorly, gives 13% of the conductivity.", "The grains' walls are taken to scatter every phonon. The conductivity in grains includes 0.20 W/(m K) of tunnelling, which was calculated again with the walls' scattering added to the modes' widths.", "Tunnelling isn't calculated again for the mean values without four-phonon scattering and with one isotope of each element, but is held at 0.20 W/(m K).", "By the fitted force constants, the lowest optical mode at Γ is 76 cm⁻¹, with 49% of its kinetic energy on Se (26% on Se2 and 24% on Se1), 33% on In and 12% on Cr; and the lowest mode of the waves that double the cell, at L, is 45 cm⁻¹, moving the atoms mostly across the wavevector, with 65% of its kinetic energy on Se (33% on Se2 and 32% on Se1) and 22% on Cr. A mode can be low because its atoms are heavy, so these shares needn't show which atom is held most loosely.", "The fitted force constants give no imaginary phonon.", "Its harmonic spectrum, by frozen waves, isn't settled, since shifts of the atoms by about 0.003 Å changed the energy or the moments by more than harmonic forces allow. So its stability isn't known, and the same may have spoilt the numbers here.", "The remaining notes are on the crystal's structure and ground state.", "The ground state's Fermi level lies about 0.6 eV above a gap of about 0.3 eV, with 1 electron between them for every 14 atoms."]}, "run_times": {"this_property": ["Drawing of randomly displaced supercells: 1 s on 4 vCPUs (AMD EPYC).", "r²SCAN single point, 60 runs (spin-polarised): from 2.2 min (42 atoms, 24 k-points) to 8.9 min (70 atoms, 16 k-points) on 16 vCPUs, summing to 4.6 h.", "phono3py and FourPhonon, phonon Boltzmann transport with three-phonon scattering and randomly sampled four-phonon processes, after a fit of force constants to given forces (14 atoms, 729 three-phonon q-points): 81 s on 16 vCPUs (AMD EPYC).", "Together these used 74 vCPU-hours."]}}